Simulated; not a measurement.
{"formula": "NiRuAs", "space_group": "P2_1/m", "property": "plasma frequency and Fermi velocity", "method": {"name": "r²SCAN", "program": "The DFT code and BoltzTraP2 26.3.1", "known_error": "In our tests on 28 metals, its plasma frequencies missed the measured ones by 13% in the median and were mostly too high, most of all in the magnets Fe and FeSn, at 1.7 and 2.6 times the measured."}, "notes": ["BoltzTraP2 interpolated the bands from 672 irreducible k-points. The sums over the Fermi surface are at 300 K, without spin–orbit coupling. The plasma frequency is Drude's, unscreened. All electrons are taken to have one mean free path λ, which isn't calculated. Correlations that make electrons heavier are left out."], "structure": {"cell": {"a": 5.932, "b": 3.746, "c": 10.449, "beta": 90.7}, "sites": [["Ni", "2e", 0.0033, 0.25, 0.0849], ["Ni", "2e", 0.3716, 0.25, 0.2082], ["Ni", "2e", 0.8604, 0.25, 0.4573], ["Ru", "2e", 0.3474, 0.25, 0.9012], ["Ru", "2e", 0.4716, 0.25, 0.6192], ["Ru", "2e", 0.9585, 0.25, 0.7171], ["As", "2e", 0.2483, 0.25, 0.4183], ["As", "2e", 0.7491, 0.25, 0.2493], ["As", "2e", 0.7495, 0.25, 0.9178]], "relaxed_in": "r²SCAN", "starting_structure": "a calculated one from the Alexandria database"}, "values": {"plasma_frequency_eV": 2.09, "rms_fermi_velocity_1e5_m_per_s": 2.1, "resistivity_times_mean_free_path_1e-16_ohm_m2": 25.8, "lowest_plasma_frequency_eV": 1.53, "highest_plasma_frequency_eV": 2.71, "resistivity_times_mean_free_path_along_best_axis_1e-16_ohm_m2": 15.6, "resistivity_times_mean_free_path_along_worst_axis_1e-16_ohm_m2": 49.7}, "ground_state": {"method": "r²SCAN", "program": "dft", "energy_above_hull_meV_per_atom": 64, "magnetic_order": "none"}, "notes_on_the_results": {"notes": ["The plasma frequency is 2.71 eV along b, 1.85 at 15° from a and 1.53 at 15° from the normal to the ab plane, with a root mean square of 2.09. On their own k-mesh, these sums have 0.49 states per eV and atom at the Fermi level.", "The resistivity times λ is 15.6 × 10⁻¹⁶ Ω m² along b, 31.1 at 11° from a and 49.7 at 11° from the normal to the ab plane, with a harmonic mean of 25.8."]}, "run_times": {"this_property": ["r²SCAN single point with band energies, 5 runs (18 atoms, 192 k-points): from 35 s (bands at 95 k-points) to 2.1 min (bands at 672 k-points) on 16 vCPUs (Intel Xeon), summing to 5.7 min.", "BoltzTraP2, band interpolation and Boltzmann transport, 3 runs (18 atoms): from 4 s (9 bands, 95 irreducible k-points) to 5 s (10 bands, 672 irreducible k-points) on 4 vCPUs (AMD EPYC), summing to 13 s.", "Together these used 92 vCPU-minutes."]}}